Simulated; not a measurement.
{"formula": "Sc2Mg2Ag", "space_group": "I4/mmm", "property": "surface energy and work function", "of": {"face": "(1 0 1)", "termination": "half a plane of Ag, with Mg at 0.68 Å beneath it as cut"}, "method": {"name": "r²SCAN on a slab", "program": "dft", "known_error": "In our r²SCAN tests, work functions were 0.2 eV too low on average and up to 0.7 (37 faces of 16 crystals), and five elements' mean surface energies within 21% of measurement; compounds' are untested."}, "notes": ["The surface stress is rough: in our test on one face of a metal, it went from 0.8 to 1.9 N/m with the mesh and the thickness.", "The cut leaves half of one plane on each side, and a face that ends in a whole plane can have very different values.", "The slab is bare and stoichiometric. A learned potential (PET-OMat) chose its cut and starting positions, from which r²SCAN relaxed it. A reconstruction may have been missed, and no other thickness was tried."], "values": {"surface_energy_J_per_m2": 1.2, "work_function_eV": 3.62, "tensile_surface_stress_averaged_over_directions_N_per_m": 1.2, "outer_atoms_move_out_from_slab_middle_A": {"Ag": -0.2}}, "structure": {"cell": {"a": 3.417, "c": 18.806}, "sites": [["Sc", "4e", 0, 0, 0.4113], ["Mg", "4e", 0, 0, 0.2007], ["Ag", "2a", 0, 0, 0]], "relaxed_in": "r²SCAN", "starting_structure": "a calculated one from the Alexandria database", "slab": {"atoms": 50, "thickness_A": 16.8, "surface_cell": {"a": 3.42, "b": 19.11, "gamma": 90.0}}}, "ground_state": {"method": "r²SCAN", "program": "dft", "energy_above_hull_meV_per_atom": 17, "magnetic_order": "none"}, "notes_on_the_results": {"notes": ["The cut breaks 12.2 Mg–Mg (3.04 to 3.42 Å), 12.2 Sc–Ag (2.94 Å), 12.2 Sc–Mg (3.21 Å), 6.1 Sc–Sc (3.42 Å) and 3.1 Ag–Ag (3.42 Å) bonds per nm², for the two new faces together.", "Another cut of this face gives 1.2 J/m², as the mean of its two sides.", "Another cut of this face gives 1.27 J/m², as the mean of its two sides."]}, "run_times": {"this_property": ["The learned potential PET-OMat, first guess at the structure, which DFT may not use (5 atoms): 10 s on 4 vCPUs (Intel Xeon).", "The learned potential PET-OMat, screening and relaxations of candidate slabs, 3 runs (at most 112 atoms): from 30 s (1 face) to 2.4 min (14 faces) on 16 vCPUs, summing to 3.5 min.", "r²SCAN relaxation in a fixed cell (10 atoms, 121 k-points, cell with vacuum, 3 steps): 15 s on 4 vCPUs (Intel Xeon 6975P-C).", "r²SCAN relaxation in a fixed cell, 5 runs (cell with vacuum): from 49 s (25 atoms, 44 k-points, 4 steps) to 2.9 min (25 atoms, 44 k-points, 5 steps) on 16 vCPUs, summing to 9.0 min.", "r²SCAN single point, 4 runs: from 27 s (10 atoms, 256 k-points, cell with vacuum) to 97 s (5 atoms, 1,760 k-points) on 4 vCPUs (Intel Xeon), summing to 4.4 min.", "r²SCAN single point, 7 runs: from 29 s (10 atoms, 1,056 k-points) to 2.2 min (25 atoms, 96 k-points, cell with vacuum) on 16 vCPUs, summing to 9.4 min.", "Together these used 6.2 vCPU-hours.", "These runs were for 6 cuts of its faces together."]}}